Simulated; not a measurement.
{"formula": "ZnNi2O4", "space_group": "I4_1/amd", "property": "a calculation that gave no result", "of": {"calculation": "magnetocrystalline anisotropy", "settings": {"functional": "r2SCAN", "self-consistent": false}}, "method": {"name": "magnetocrystalline anisotropy, for the crystal as relaxed in r²SCAN+U (U = 2.4 eV on Ni)", "program": "dft"}, "notes": ["The remaining notes are on the crystal's structure and ground state.", "In our tests on oxides, the gap in r²SCAN with a U missed measured ones by 0.5 eV on average, and was about as often too wide as too narrow.", "r²SCAN+U can choose the wrong magnetic order, or give one to a crystal that really has none.", "With a U, an order of the d orbitals can distort a crystal far more than it really does."], "caution": "The crystal's structure or ground state is in some doubt; see the notes after the results.", "structure": {"origin_choice": 2, "cell": {"a": 5.602, "c": 8.801}, "sites": [["Zn", "4a", 0, 0.75, 0.125], ["Ni", "8d", 0, 0, 0.5], ["O", "16h", 0, 0.0241, 0.2618]], "relaxed_in": "r²SCAN+U (U = 2.4 eV on Ni)", "starting_structure": "a calculated one from the Materials Project"}, "ground_state": {"method": "r²SCAN+U", "program": "dft", "energy_above_hull_meV_per_atom": 0, "magnetic_order": "ferromagnetic", "kind_of_order_is_decided_in_this_method": false}, "notes_on_the_results": {"notes": ["The anisotropy is not settled, since r²SCAN loses the gap that the crystal has in its ground state; and since the spins' response to spin–orbit coupling could not be solved in second variation. The finest k-mesh has 343 points, with a smearing of 0.1 eV.", "The remaining notes are on the crystal's structure and ground state.", "The crystal's relaxation began in space group Fd-3m with 14 atoms in the primitive cell, and didn't keep that symmetry.", "The magnetic order is undecided, since the lowest states are too close to rank with confidence."]}, "run_times": {"this_calculation": ["r²SCAN single point with force-theorem magnetic anisotropy, stopped by an error (14 atoms, 7×7×7 k-mesh, spin-polarised): 33 s on 16 vCPUs (AMD EPYC).", "r²SCAN single point (14 atoms, 7×7×7 k-mesh, spin-polarised): 46 s on 4 vCPUs (AMD EPYC).", "pymatgen, Ewald sums of magnetic dipoles: 1 s on 4 vCPUs (AMD EPYC).", "Together these used 12 vCPU-minutes."]}}